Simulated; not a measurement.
{"formula": "PbZrF6", "space_group": "Fm-3m", "property": "band gap", "method": {"name": "HSE06, without phonons or spin–orbit coupling, but for the values that name the coupling", "program": "dft", "known_error": "In our tests on ten halides of Tl or Pb, HSE06 without spin–orbit coupling missed the measured gap by 0.3 eV on average, either way."}, "notes": ["The change that spin–orbit coupling makes to the gap is from HSE06 made self-consistent with it.", "In our tests on five halides of Tl or Pb, HSE06's gap with the coupling was 0.4 to 1.0 eV narrower than the measured one."], "caution": "The crystal's structure or ground state is in some doubt; see the notes after the results.", "structure": {"cell": {"a": 8.946}, "sites": [["Pb", "4a", 0, 0, 0], ["Zr", "4b", 0.5, 0.5, 0.5], ["F", "24e", 0.2746, 0, 0]], "relaxed_in": "r²SCAN", "starting_structure": "a calculated one from the Open Quantum Materials Database"}, "values": {"band_gap_eV": 6.93, "gap_type": "direct", "valence_top_at": "L", "conduction_bottom_at": "L", "least_direct_gap_eV": 6.93, "band_gap_with_spin_orbit_eV": 6.26, "least_direct_gap_with_spin_orbit_eV": 6.26}, "ground_state": {"method": "r²SCAN", "program": "dft", "energy_above_hull_meV_per_atom": 67, "band_gap_eV": 5.97, "band_gap_with_spin_orbit_eV": 5.33, "magnetic_order": "none"}, "notes_on_the_results": {"notes": ["The remaining notes are on the crystal's structure and ground state.", "The crystal lies 67 meV per atom above another structure of this formula, one from the Materials Project in space group Cmme."]}, "run_times": {"this_property": ["HSE06 single point with band energies, 2 runs (8 atoms, 3×3×3 k-mesh): 9 s (bands at 1 k-point) and 10 s (bands at 3 k-points) on 16 vCPUs (Intel Xeon).", "HSE06+SOC single point with band energies (8 atoms, 3×3×3 k-mesh, bands at 1 k-point): 42 s on 16 vCPUs (Intel Xeon).", "Together these used 16 vCPU-minutes."]}}